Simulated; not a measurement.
{"formula": "AlAsO4", "space_group": "I-4", "property": "large polarons", "method": {"name": "r²SCAN, by Fröhlich's model and Feynman's solution of it, from the band masses, the Born charges and the vibrations at Γ", "program": "dft", "known_error": "In our tests on six simple semiconductors and halides, the electrons' coupling lay within 20% of the value that follows from measurements in five (listed by Devreese, arXiv:cond-mat/0004497) and was half of it in CuCl (whose measured phonon we took from memory), and holes, edges of d or f bands and compounds of Pb, Bi or Po weren't tested."}, "notes": ["Spin–orbit coupling is left out. Where an edge is made of the levels of As, other than s levels, it can change that carrier's mass severalfold, and the other values change with the mass.", "Masses are in electron masses, at the polar phonons' energy from each band edge, and α is the Fröhlich coupling. The model leaves out short-range forces, which can trap a carrier whatever its α.", "Here k is in the reciprocal vectors of the cell that is given.", "The remaining notes are on the crystal's structure and ground state.", "A real form can lie above another if it is made at high pressure or temperature. DFT can also misrank two forms, as r²SCAN puts rutile above anatase, and hcp Co above bcc.", "The gap in r²SCAN is typically 20 to 30% too narrow, by our tests."], "caution": "The crystal's structure or ground state is in some doubt; see the notes after the results.", "structure": {"cell": {"a": 5.088, "c": 7.556}, "sites": [["Al", "2a", 0, 0, 0], ["As", "2c", 0, 0.5, 0.25], ["O", "8g", 0.1268, 0.2587, 0.126]], "relaxed_in": "r²SCAN", "starting_structure": "a calculated one from the Materials Project"}, "values": {"electron_frohlich_coupling": 1.92, "electron_polaron_binding_meV": 155, "electron_polaron_mass_m_e": 0.81, "hole_frohlich_coupling": null, "hole_polaron_binding_meV": null, "hole_polaron_mass_m_e": null, "mean_longitudinal_polar_phonon_meV": 79}, "ground_state": {"method": "r²SCAN", "program": "dft", "energy_above_hull_meV_per_atom": 13, "magnetic_order": "none"}, "notes_on_the_results": {"notes": ["ε∞ is 2.30 and ε₀ is 4.05, and 1/ε∞ − 1/ε₀, as a mean over directions, is 0.188. The longitudinal polar modes that screen most lie between 48 and 128 meV.", "Electrons, at Γ: the conductivity mass is 0.56, and α uses ⟨√m⟩² = 0.56. Summed over the polar modes, α is 1.92, and with a mean phonon of 79 meV the length √(ħ/2mω) is 9.3 Å. The polaron is bound by 155 meV, and its mass is 0.81.", "Holes, at Γ: the conductivity mass is 14, and α uses ⟨√m⟩² = 14, over 2 bands. Summed over the polar modes, α is 9.64, and with a mean phonon of 79 meV the length √(ħ/2mω) is 1.8 Å. The polaron is bound by 1000 meV, and its mass is 1400. The bands' mixing, which is left out, would make the polaron heavier. By direction and band, the masses run from about 8.2 to 25 or more, so one mass stands for them only roughly. The polaron's binding and mass are unsure, since so strongly coupled a carrier may well trap itself and hop, which a large polaron's model doesn't describe. None of these numbers for the holes counts as a value, since in r²SCAN another valley at the zone-boundary point k = (0, 0, 1), or a flat stretch of the band, lies within 0.05 eV of their edge, and the model leaves that out.", "The remaining notes are on the crystal's structure and ground state.", "The crystal lies 13 meV per atom above another structure of this formula, a measured one (COD 9008401) in space group P3_221."]}, "run_times": {"this_property": ["r²SCAN DFPT Γ-point phonons, permittivity and Born charges with their ground state (6 atoms, 5×5×5 k-mesh, further k-points of its own for the field's response): 10 s on 16 vCPUs (AMD EPYC).", "r²SCAN single point with band energies, 4 runs (6 atoms, 5×5×5 k-mesh): from 5 s (bands at 3 k-points) to 7 s (bands at 49 k-points) on 4 vCPUs (AMD EPYC), summing to 24 s.", "Together these used 4.3 vCPU-minutes."]}}